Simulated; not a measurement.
{"formula": "SrNi6As2", "space_group": "P4/mmm", "property": "relaxed structure and formation energy", "method": {"name": "r²SCAN", "program": "dft", "known_error": "On magnetic metals in our tests, it missed measured formation enthalpies by 0.08 eV per atom and volumes by 2% on average. Its competing phases and elements may have used any of our builds. Put on one zero, their energies agreed within 0.13 meV per atom in nine of ten, but about one magnetic run in fifty ended in another state."}, "notes": ["A learned potential took the relaxation's first steps, and DFT finished it. No distortion of lower symmetry was looked for, except any that an order of spins or orbitals brings, so the crystal may be unstable against one.", "The hull is built from a list of measured and predicted phases of these elements, in the same method. Most of those were relaxed by a learned potential and then loosely by DFT, which in a few left the potential's cell as it was.", "In our tests the cohesive energies of 22 transition metals missed by 0.4 eV per atom on average, and a compound carries its elements' errors in proportion.", "The states at the Fermi level are averaged over about 0.1 eV.", "A label such as Ni1 counts that element's sites, in the structure's order.", "Our list of phases has no other structure of this formula, so none was compared.", "r²SCAN can give a metal moments that are too large, or that the real one lacks, and can choose the wrong order."], "structure": {"cell": {"a": 4.02, "c": 8.316}, "sites": [["Sr", "1a", 0, 0, 0], ["Ni", "1b", 0, 0, 0.5], ["Ni", "1d", 0.5, 0.5, 0.5], ["Ni", "4i", 0, 0.5, 0.3379], ["As", "2h", 0.5, 0.5, 0.1988]], "relaxed_in": "r²SCAN", "before_relaxation": {"source": "a calculated one from the Alexandria database", "space_group": "P4/mmm", "cell": {"a": 3.926, "c": 8.861}, "sites": [["Sr", "1a", 0, 0, 0], ["Ni", "1b", 0, 0, 0.5], ["Ni", "1d", 0.5, 0.5, 0.5], ["Ni", "4i", 0, 0.5, 0.3305], ["As", "2h", 0.5, 0.5, 0.1912]]}}, "values": {"formation_energy_eV_per_atom": -0.33, "energy_above_hull_meV_per_atom": 93, "cohesive_energy_eV_per_atom": 4.27, "band_gap_eV": 0.0, "states_at_fermi_level_per_eV_per_atom": 0.77, "unenhanced_sommerfeld_coefficient_mJ_per_K2_per_mol_of_atoms": 1.8, "density_g_per_cm3": 7.28, "volume_Å3_per_atom": 14.93, "magnetic_order": "ferromagnetic", "kind_of_order_is_decided_in_this_method": true, "net_moment_μB_per_formula_unit": 2.08, "dimensions_of_bonding": 3, "is_polar": false, "nearest_neighbours_Å": {"Ni–As": 2.32, "Ni–Ni": 2.42, "Sr–As": 3.29}, "neighbours": {"Sr": "8 As at 3.29 Å [SrAs₈ cube]", "Ni1": "12 Ni (8 at 2.42 and 4 at 2.84 Å) [distorted cuboctahedron]", "Ni2": "12 Ni (8 at 2.42 and 4 at 2.84 Å) and 2 As at 2.51 Å", "Ni3": "2 As at 2.32 Å and 9 Ni (4 at 2.42, 1 at 2.70 and 4 at 2.84 Å)", "As": "5 Ni (4 at 2.32 and 1 at 2.51 Å) and 4 Sr at 3.29 Å"}, "shortest_distances_of_other_pairs_Å": {"Sr–Ni": 3.45}, "lowest_mixture_of_other_formulas": [{"formula": "SrNi5As3", "space_group": "Cmcm", "share_of_atoms": 0.556, "formation_energy_eV_per_atom": -0.551, "structure_is_from": "the Materials Project"}, {"formula": "Ni", "share_of_atoms": 0.358}, {"formula": "Sr4As3", "space_group": "Pbam", "share_of_atoms": 0.086, "formation_energy_eV_per_atom": -1.353, "structure_is_from": "the Materials Project"}], "energy_above_that_mixture_meV_per_atom": 93}, "notes_on_the_results": {"notes": ["Through its 8 As, Sr shares faces with 4 Sr, and edges with 4 Sr. That count leaves out Ni.", "The formation energy is relative to fcc Sr (ferromagnetic in r²SCAN, unlike the real metal; the moments lower that metal by about 8 meV per Sr atom), ferromagnetic fcc Ni and black As (not its usual form)."]}, "run_times": {"relaxation_and_ground_state": ["The learned potential PET-OMat, first guess at the structure, which DFT may not use (9 atoms): 11 s on 4 vCPUs (AMD EPYC).", "r²SCAN single point, 7 runs (9 atoms): from 18 s (384 k-points, light settings) to 67 s (648 k-points, spin-polarised) on 4 vCPUs (Intel Xeon), summing to 4.2 min.", "r²SCAN single point, 7 runs (spin-polarised): from 7 s (18 atoms, 196 k-points, light settings) to 59 s (36 atoms, 96 k-points, light settings) on 16 vCPUs, summing to 3.6 min.", "r²SCAN relaxation (9 atoms, 294 k-points, spin-polarised, 7 steps): 17 s on 16 vCPUs (AMD EPYC).", "r²SCAN single point with band energies (9 atoms, 648 k-points, bands at 160 k-points, spin-polarised): 34 s on 16 vCPUs (Intel Xeon).", "Together these used 89 vCPU-minutes."]}}